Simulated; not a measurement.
{"material": "amorphous Zr₄₆Y₂₂Hf₂₁Si₁₁ oxide", "family": "amorphous high-κ oxides", "design": {"base": "Zr", "second": "Hf", "second_percent": 21, "third": "Y", "third_percent": 22, "fourth": "Si", "fourth_percent": 11, "nitrogen": 0}, "nominal_atomic_percent": {"Hf": 7.27, "O": 65.4, "Si": 3.81, "Y": 7.61, "Zr": 15.92}, "method": "One cell of this glass, which learned potentials quenched from the melt and DFT then relaxed. One cell's values scatter about the glass's. Springs kept the hot anions from pairing. So fast a quench leaves more disorder than a real glass has, and the composition may really crystallise or unmix. VASP then calculated the cells in r²SCAN+rVV10 at one k-point, without spin. A cell counts as relaxed if no force is over 0.15 eV/Å. A learned potential proposes how the ions follow a strain or a field, and directions in which it slides are pinned. That can leave one cell's modulus a fifth too high. The moduli are Voigt's averages, an upper bound. Neighbours are counted within 1.32 times the cation's usual distance to its three nearest anions, and their means are over the cations. The mean bond length averages each kind of bond's median. The formation energy is from the elements' crystals and molecules, whose runs had their own cutoff and k-meshes, with no correction. The electrons' responses are plain r²SCAN's. The spectrum is of independent electrons on a finer mesh, with the empty bands raised by HSE06's shift. Tauc's line is fitted where α is 30,000 to 200,000 per cm, and no gap is given where it ends well below the cells' lowest transitions. The index is at 633 nm, from ε∞ in a finite field, with that spectrum's dispersion.", "check_against_measurements": {"summary": "Against measurements on dense films and bulk glasses of oxides and oxynitrides, this method's mean error, and its root-mean-square error in a change, were: density 1% low and 5% (45 cases); Young's modulus 18% low and 21% (29 cases); index 1% high and 3% (34 cases); dielectric constant κ 3% low and 37% (76 cases); Tauc gap 13% low and 23% (31 cases, and 1 with no value). Over amorphous materials of all sorts, they were 1% high and 2% for 50 bond lengths, and 1% high and 13% for 53 coordination numbers. No formation energy or thermal conductivity was compared.", "properties": {"density": {"bar": "met", "least_change_taken_as_resolved": "12%"}, "Young's modulus": {"bar": "missed, with an error in a change of 21% (23% among films), against a bar of 11% and 64% for predicting no change", "least_change_taken_as_resolved": "26%"}, "refractive index": {"bar": "missed, with an error in a change of 4.1% among films, against a bar of 3.5% and 19% for predicting no change", "least_change_taken_as_resolved": "7%"}, "dielectric constant κ": {"bar": "missed, with an error in a change of 37% (45% among films), against a bar of 15% and 90% for predicting no change", "least_change_taken_as_resolved": "57%"}, "Tauc gap": {"bar": "missed, with an error in a change of 23%, against a bar of 9% and 39% for predicting no change", "least_change_taken_as_resolved": "26%"}, "mean bond length": {"bar": "missed, with an error in a change of 2.7% among films, against a bar of 2% and 22% for predicting no change", "least_change_taken_as_resolved": "4%"}, "mean coordination number": {"bar": "missed, with an error in a change of 13% (15% among films), against a bar of 10% and 69% for predicting no change", "least_change_taken_as_resolved": "17%"}}}, "known_limit": "In the comparison with measurements, five of nine films with much La or Zr had a calculated κ of 1.6 to 1.8 times the measured one, though two of LaLuO₃ had a third too little. So a rise in κ that comes from adding either may not be real.", "atoms_in_the_cell": {"Hf": 7, "O": 66, "Si": 4, "Y": 8, "Zr": 16}, "density_g_per_cm3": 5.931, "youngs_modulus_gpa": 129.216, "mean_coordination": 6.257, "mean_bond_length_angstrom": 2.144, "formation_energy_ev_per_atom": -3.647, "bulk_modulus_gpa": 128.105, "shear_modulus_gpa": 48.509, "failures": [], "structure_from_the_learned_potential": {"cubic_cell_side_angstrom": 10.885, "positions_angstrom": {"Hf": [[10.433, 6.509, 1.432], [0.623, 0.975, 3.925], [8.816, 8.686, 4.248], [5.986, 3.168, 5.826], [3.127, 8.452, 7.498], [8.334, 5.34, 4.503], [7.154, 7.215, 1.723]], "O": [[8.07, 1.084, 3.058], [3.267, 0.916, 0.255], [2.037, 2.474, 3.857], [4.857, 7.535, 7.728], [10.675, 10.103, 0.553], [7.598, 1.894, 5.604], [10.218, 10.134, 3.616], [5.688, 3.164, 7.855], [10.637, 4.724, 10.764], [3.592, 8.123, 0.179], [8.584, 6.41, 0.712], [4.16, 5.032, 9.552], [8.598, 3.512, 3.622], [0.637, 9.737, 7.356], [2.271, 7.81, 5.801], [5.606, 3.033, 3.762], [6.587, 10.122, 7.414], [7.242, 4.754, 6.066], [6.773, 9.264, 4.613], [10.712, 2.075, 10.534], [1.846, 10.667, 2.567], [9.958, 1.656, 5.004], [10.783, 8.123, 5.217], [0.117, 5.28, 8.125], [7.428, 7.801, 8.421], [5.358, 8.335, 2.504], [8.161, 9.002, 2.325], [1.424, 10.784, 9.628], [3.922, 5.099, 3.248], [9.315, 10.073, 8.911], [10.799, 4.683, 2.483], [5.509, 6.199, 0.953], [5.075, 0.478, 2.345], [5.404, 10.453, 9.665], [6.65, 8.453, 0.061], [0.135, 1.888, 7.605], [7.685, 0.152, 0.436], [5.542, 2.22, 10.314], [1.965, 2.903, 1.202], [1.88, 7.958, 8.872], [3.706, 10.298, 7.569], [4.373, 4.459, 5.922], [10.574, 1.512, 2.097], [3.492, 2.046, 8.496], [8.874, 6.843, 3.234], [8.056, 3.162, 0.491], [1.65, 5.359, 4.654], [7.345, 1.24, 8.627], [7.089, 5.185, 9.169], [0.49, 7.861, 2.58], [4.925, 3.597, 1.439], [5.148, 7.464, 5.095], [0.141, 7.443, 10.659], [8.068, 7.24, 5.699], [9.916, 5.258, 5.722], [4.809, 1.479, 6.043], [2.02, 3.754, 9.319], [6.584, 5.4, 3.101], [9.105, 9.773, 6.14], [1.771, 0.035, 5.226], [2.994, 7.502, 3.421], [2.148, 5.682, 1.187], [4.053, 9.725, 4.418], [8.904, 3.439, 8.335], [2.566, 5.711, 7.179], [10.207, 7.597, 7.607]], "Si": [[8.55, 2.036, 4.286], [10.361, 8.885, 6.642], [5.284, 8.773, 4.071], [5.339, 4.36, 2.82]], "Y": [[6.498, 1.834, 1.562], [4.689, 9.96, 0.721], [9.008, 0.937, 7.226], [1.641, 5.98, 9.832], [5.73, 6.755, 9.68], [3.871, 0.954, 4.087], [8.651, 5.801, 7.734], [1.913, 0.662, 7.519]], "Zr": [[3.607, 2.841, 10.74], [3.495, 6.143, 5.137], [9.16, 10.644, 1.753], [1.572, 8.881, 3.846], [5.263, 0.895, 8.114], [1.865, 4.241, 2.804], [9.948, 3.301, 1.114], [7.186, 3.22, 9.455], [1.255, 0.765, 0.635], [6.55, 8.3, 6.659], [3.737, 6.882, 1.644], [3.694, 4.078, 7.911], [0.656, 6.194, 6.34], [7.361, 9.832, 9.506], [10.863, 3.361, 8.934], [0.193, 9.188, 9.543]]}}, "structure_relaxed_by_dft": {"cubic_cell_side_angstrom": 10.871, "positions_angstrom": {"Hf": [[10.425, 6.497, 1.445], [0.62, 0.978, 3.92], [8.817, 8.683, 4.237], [5.971, 3.17, 5.814], [3.122, 8.455, 7.487], [8.325, 5.342, 4.492], [7.157, 7.205, 1.715]], "O": [[8.05, 1.072, 3.06], [3.274, 0.917, 0.266], [2.032, 2.476, 3.866], [4.842, 7.518, 7.705], [10.664, 10.086, 0.555], [7.575, 1.886, 5.604], [10.211, 10.124, 3.609], [5.689, 3.142, 7.838], [10.629, 4.714, 10.759], [3.596, 8.1, 0.164], [8.582, 6.401, 0.693], [4.154, 5.03, 9.542], [8.58, 3.507, 3.618], [0.641, 9.73, 7.352], [2.268, 7.799, 5.796], [5.627, 3.042, 3.74], [6.574, 10.104, 7.393], [7.226, 4.754, 6.054], [6.768, 9.256, 4.604], [10.692, 2.065, 10.52], [1.849, 10.664, 2.566], [9.942, 1.654, 5.003], [10.765, 8.114, 5.222], [0.105, 5.283, 8.124], [7.417, 7.782, 8.406], [5.351, 8.317, 2.495], [8.147, 8.996, 2.321], [1.438, 10.773, 9.618], [3.925, 5.104, 3.246], [9.31, 10.066, 8.899], [10.773, 4.668, 2.497], [5.51, 6.181, 0.953], [5.068, 0.46, 2.342], [5.392, 10.433, 9.642], [6.649, 8.44, 0.06], [0.161, 1.902, 7.592], [7.661, 0.145, 0.432], [5.54, 2.214, 10.311], [1.949, 2.896, 1.201], [1.885, 7.95, 8.864], [3.713, 10.292, 7.556], [4.364, 4.45, 5.914], [10.558, 1.508, 2.103], [3.486, 2.048, 8.487], [8.875, 6.839, 3.217], [8.038, 3.15, 0.499], [1.65, 5.359, 4.64], [7.337, 1.216, 8.621], [7.067, 5.161, 9.145], [0.485, 7.85, 2.588], [4.9, 3.597, 1.434], [5.15, 7.444, 5.075], [0.143, 7.439, 10.655], [8.065, 7.222, 5.678], [9.902, 5.244, 5.711], [4.781, 1.484, 6.018], [2.018, 3.758, 9.317], [6.589, 5.411, 3.089], [9.08, 9.766, 6.132], [1.758, 0.016, 5.217], [2.989, 7.495, 3.413], [2.128, 5.681, 1.195], [4.04, 9.706, 4.422], [8.895, 3.41, 8.31], [2.554, 5.701, 7.165], [10.192, 7.593, 7.612]], "Si": [[8.529, 2.029, 4.286], [10.337, 8.884, 6.645], [5.28, 8.766, 4.061], [5.338, 4.372, 2.802]], "Y": [[6.479, 1.833, 1.572], [4.695, 9.939, 0.707], [9.016, 0.968, 7.222], [1.634, 5.979, 9.823], [5.721, 6.74, 9.666], [3.854, 0.945, 4.066], [8.635, 5.787, 7.723], [1.922, 0.669, 7.503]], "Zr": [[3.597, 2.844, 10.727], [3.49, 6.139, 5.138], [9.14, 10.637, 1.742], [1.57, 8.876, 3.863], [5.264, 0.889, 8.085], [1.86, 4.243, 2.817], [9.931, 3.291, 1.125], [7.18, 3.197, 9.449], [1.261, 0.764, 0.636], [6.546, 8.284, 6.641], [3.736, 6.872, 1.645], [3.69, 4.074, 7.901], [0.648, 6.186, 6.337], [7.351, 9.823, 9.48], [10.853, 3.365, 8.934], [0.197, 9.173, 9.539]]}}, "run_times": ["melt and quench on the learned potential PET-MAD-S 1.6 (with VASP's single points, to correct its pressure), 6 runs (99 to 101 atoms): 5,598 to 6,666 s each on 4 vCPUs (AMD EPYC).", "r²SCAN+rVV10 relaxation in VASP, 6 runs (99 to 101 atoms): 246 to 522 s each on 16 vCPUs (AMD EPYC, Intel Xeon).", "r²SCAN response to a field in VASP, 4 runs (101 atoms): 1,202 to 2,773 s each on 16 vCPUs (AMD EPYC, Intel Xeon).", "r²SCAN+rVV10 force constants in VASP, 4 runs (101 atoms): 478 to 955 s each on 16 vCPUs (AMD EPYC, Intel Xeon).", "r²SCAN+rVV10 elastic constants in VASP, 6 runs (99 to 101 atoms): 704 to 1,336 s each on 16 vCPUs (AMD EPYC, Intel Xeon).", "HSE06 levels in VASP, 4 runs (101 atoms): 219 to 287 s each on 16 vCPUs (AMD EPYC).", "r²SCAN optical spectrum in VASP, 4 runs (101 atoms): 789 to 971 s each on 16 vCPUs (AMD EPYC)."]}